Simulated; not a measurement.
{"formula": "Fe2Pd9Te", "space_group": "P4/mmm", "property": "electric field gradients and quadrupole couplings", "method": {"name": "r²SCAN", "program": "our DFT code", "known_error": "In our tests on 74 crystals, none a known magnet or with a U, 83 quadrupole couplings lay typically 10% from the measured ones, but small ones can be far off, and in four salts with nearly degenerate d orbitals Fe's Mössbauer splittings were mostly 1.6 to 3 times too large."}, "notes": ["The gradients are for atoms at rest. Vzz is the tensor's principal value of largest size. A coupling is the size of eQVzz/h, for the isotope's tabulated quadrupole moment Q (Stone, IAEA, INDC(NDS)-0833, 2021). A site's number counts its element's sites in the structure's order.", "Spin–orbit coupling is left out, which can move the gradients at and beside Te. In our tests it moved some heavy elements' by next to nothing, and Bi's in Bi₂Se₃ by over half.", "The gradients are those of the magnetic state, whose order, uneven filling of the orbitals or slight distortion can give a site a gradient or an asymmetry that the structure's symmetry forbids. Where it makes a site's atoms differ, the largest is given. An NQR line leaves out the hyperfine field of that order, which would split it.", "The remaining notes are on the crystal's structure and ground state.", "r²SCAN can give a metal moments that are too large, or that the real one lacks, and can choose the wrong order."], "caution": "Some of these results are doubtful; see the notes after them.", "structure": {"cell": {"a": 3.921, "c": 11.861}, "sites": [["Fe", "2g", 0, 0, 0.3405], ["Pd", "1c", 0.5, 0.5, 0], ["Pd", "2e", 0, 0.5, 0.5], ["Pd", "2h", 0.5, 0.5, 0.3406], ["Pd", "4i", 0, 0.5, 0.1823], ["Te", "1a", 0, 0, 0]], "relaxed_in": "r²SCAN", "starting_structure": "a calculated one from the Alexandria database"}, "values": {"sites": {"Fe": {"Vzz_1e21_V_per_m2": -0.46, "asymmetry": 0.0}, "Pd1": {"Vzz_1e21_V_per_m2": -7.9, "asymmetry": 0.0, "Vzz_axis": "along c", "isotope": "105Pd", "quadrupole_coupling_size_MHz": 126, "highest_NQR_line_MHz": 37.8}, "Pd2": {"Vzz_1e21_V_per_m2": -2.65, "asymmetry": 0.17, "Vzz_axis": "at right angles to c", "isotope": "105Pd", "quadrupole_coupling_size_MHz": 42.3, "highest_NQR_line_MHz": 12.6}, "Pd3": {"Vzz_1e21_V_per_m2": -2.96, "asymmetry": 0.0, "Vzz_axis": "along c", "isotope": "105Pd", "quadrupole_coupling_size_MHz": 47.2, "highest_NQR_line_MHz": 14.2}, "Pd4": {"Vzz_1e21_V_per_m2": -6.23, "asymmetry": 0.29, "Vzz_axis": "at right angles to c", "isotope": "105Pd", "quadrupole_coupling_size_MHz": 99.4, "highest_NQR_line_MHz": 29.3}, "Te": {"Vzz_1e21_V_per_m2": 10.3, "asymmetry": 0.0}}}, "ground_state": {"method": "r²SCAN", "program": "our DFT code", "energy_above_hull_meV_per_atom": 47, "magnetic_order": "antiferromagnetic", "kind_of_order_is_decided_in_this_method": false}, "notes_on_the_results": {"notes": ["By Löwdin's projections, Pd1's d orbitals hold 9.39 electrons, and dxy + dx²−y² − (dxz + dyz)/2 − dz² is −0.11, with z along the axis of Vzz; Pd3's d orbitals hold 9.35 electrons, and dxy + dx²−y² − (dxz + dyz)/2 − dz² is +0.01, with z along the axis of Vzz; Pd4's d orbitals hold 9.38 electrons, and dxy + dx²−y² − (dxz + dyz)/2 − dz² is −0.03, with z along the axis of Vzz. These counts move charge from anions to cations, so they compare only between sites with like neighbours, and to about 0.03 electron. A positive imbalance makes Vzz more positive, but uneven p orbitals, which aren't counted, often outweigh it.", "The gradient at Pd1, Pd2, Pd3 and Pd4 is what is left of large parts that cancel. In our repeats of gradients over 0.3 × 10²¹ V/m² that passed our other checks, our DFT code's and VASP's sizes differed by over a quarter at 3 of 36 sites of Pd and 12 of 55 of Pt.", "At Fe and Te, a coarser mesh of k-points may change the gradient by up to a quarter, or by 0.04 × 10²¹ V/m² where it is small.", "The remaining notes are on the crystal's structure and ground state.", "The magnetic order is undecided, since the lowest states are too close to rank with confidence."]}, "run_times": {"this_property": ["Our DFT code, r²SCAN single point with electric field gradients, 2 runs (24 atoms, spin-polarised): 49 s (324 k-points) and 57 s (512 k-points) on 16 vCPUs (AMD EPYC).", "Our DFT code, r²SCAN single point (24 atoms, 324 k-points, spin-polarised): 2.5 min on 16 vCPUs (Intel Xeon).", "Together these used 68 vCPU-minutes."]}}